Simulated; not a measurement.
{"material": "amorphous C₅₄H₃₇Si₉ at 2.378 g/cm³", "family": "covalent amorphous films", "design": {"base": "C", "second": "H", "second_percent": 37, "third": "Si", "third_percent": 9, "fourth": null, "fourth_percent": 0, "packing": 97}, "nominal_atomic_percent": {"C": 54.0, "H": 37.0, "Si": 9.0}, "method": "One cell of this glass, which learned potentials quenched from the melt and DFT then relaxed. One cell's values scatter about the glass's. Springs hindered gas molecules from forming while it was hot, and where there is Si they also hinder any O from bonding to C or H. The density is an input. So fast a quench leaves far more dangling bonds than a real film has, and the composition may really crystallise or unmix. VASP then calculated the cells in r²SCAN+rVV10 at one k-point, without spin. A cell counts as relaxed if no force is over 0.15 eV/Å. A learned potential proposes how the ions follow a strain or a field, and directions in which it slides are pinned. That can leave one cell's modulus a fifth too high. The moduli are Voigt's averages, an upper bound. Neighbours are counted within 0.4 Å of the sum of their covalent radii but not across four-membered rings, and their means are over the atoms other than hydrogen. The mean bond length averages each kind of bond's median, and leaves out bonds to hydrogen. The formation energy is from the elements' crystals and molecules, whose runs had their own cutoff and k-meshes, with no correction. The electrons' responses are plain r²SCAN's. The spectrum is of independent electrons on a finer mesh, with the empty bands raised by HSE06's shift. The index is at 633 nm, from ε∞ in a finite field, with that spectrum's dispersion. A defect's absorption can pull a cell's index below √ε∞.", "check_against_measurements": {"summary": "Against measurements on deposited films, at their measured densities, this method's mean error, and its root-mean-square error in a change, were: Young's modulus 15% high and 31% (9 cases, and 4 with no value); index 31% high and 76% (10 cases, and 7 with no value); dielectric constant κ 4% low and 23% (13 cases, and 1 with no value). Over amorphous materials of all sorts, they were 1% high and 2% for 50 bond lengths, and 1% high and 13% for 53 coordination numbers. The index did no better than predicting no change. No formation energy or thermal conductivity was compared.", "properties": {"Young's modulus": {"bar": "missed, with an error in a change of 31%, against a bar of 22% and 143% for predicting no change", "least_change_taken_as_resolved": "37%"}, "dielectric constant κ": {"bar": "missed, with an error in a change of 23%, against a bar of 15% and 40% for predicting no change", "least_change_taken_as_resolved": "27%"}, "mean bond length": {"bar": "missed, with an error in a change of 2.7% among films, against a bar of 2% and 22% for predicting no change", "least_change_taken_as_resolved": "4%"}, "mean coordination number": {"bar": "missed, with an error in a change of 13% (15% among films), against a bar of 10% and 69% for predicting no change", "least_change_taken_as_resolved": "17%"}}, "failed": {"refractive index": "an error in a change of 76%, against a bar of 3.5% and 18% for predicting no change"}}, "atoms_in_the_cell": {"C": 73, "H": 50, "Si": 12}, "density_g_per_cm3": 2.378, "youngs_modulus_gpa": 211.365, "mean_coordination": 3.682, "mean_bond_length_angstrom": 1.632, "formation_energy_ev_per_atom": 0.259, "pressure_gpa": 18.148, "bulk_modulus_gpa": 168.971, "shear_modulus_gpa": 81.828, "failures": [], "structure_from_the_learned_potential": {"cubic_cell_side_angstrom": 9.593, "positions_angstrom": {"C": [[0.836, 5.753, 0.37], [1.641, 5.296, 5.439], [4.997, 7.117, 6.69], [1.656, 0.422, 8.12], [1.349, 1.629, 8.87], [4.119, 7.307, 1.157], [0.147, 3.256, 0.571], [2.828, 9.572, 2.932], [8.563, 1.674, 8.258], [0.478, 5.694, 6.496], [8.464, 5.153, 1.576], [7.116, 0.021, 0.849], [3.771, 2.76, 1.947], [1.574, 8.106, 0.282], [1.89, 6.741, 0.244], [4.629, 6.558, 2.332], [5.093, 3.934, 6.897], [7.844, 2.875, 7.55], [7.773, 2.966, 2.174], [3.516, 9.156, 8.474], [2.547, 2.955, 1.067], [2.705, 1.966, 5.402], [4.813, 8.949, 8.952], [3.789, 5.468, 9.058], [5.299, 9.529, 3.799], [8.171, 7.89, 2.446], [3.007, 0.467, 7.438], [6.796, 7.548, 2.142], [1.032, 4.235, 4.634], [9.315, 6.188, 1.142], [4.89, 8.131, 5.624], [7.658, 6.813, 8.45], [8.628, 6.202, 4.431], [8.359, 8.125, 8.122], [5.84, 4.544, 8.081], [5.801, 0.129, 8.148], [5.029, 4.763, 9.324], [5.952, 4.104, 5.645], [9.369, 6.756, 5.607], [3.666, 4.382, 6.729], [6.896, 3.543, 8.522], [5.906, 8.765, 4.929], [3.275, 6.437, 0.24], [0.807, 4.439, 9.494], [3.881, 9.182, 3.854], [0.417, 8.587, 1.025], [7.283, 2.08, 6.331], [5.114, 8.198, 0.483], [6.242, 5.74, 3.872], [3.134, 5.025, 5.497], [5.924, 6.587, 2.755], [9.475, 3.501, 5.131], [4.835, 1.853, 1.454], [1.513, 3.824, 3.463], [6.335, 8.392, 1.142], [3.635, 8.489, 5.009], [3.467, 1.127, 6.363], [7.311, 5.741, 4.677], [2.262, 8.971, 9.046], [3.551, 6.039, 3.2], [9.147, 7.512, 1.52], [3.042, 5.142, 7.866], [0.987, 2.571, 2.977], [2.559, 2.435, 9.232], [3.904, 5.242, 4.422], [8.622, 3.821, 1.362], [7.275, 8.745, 5.124], [2.28, 8.163, 5.459], [6.488, 2.752, 5.249], [0.09, 2.095, 9.108], [7.137, 5.056, 5.936], [5.279, 4.707, 4.376], [1.208, 2.458, 1.551]], "H": [[3.328, 2.777, 5.029], [5.666, 9.42, 7.113], [5.628, 2.136, 5.014], [5.589, 1.748, 2.219], [4.216, 3.746, 2.087], [5.455, 1.167, 8.168], [5.324, 2.269, 0.583], [6.443, 0.86, 0.893], [6.996, 2.893, 4.298], [3.475, 1.961, 8.921], [0.728, 9.194, 1.89], [6.358, 2.737, 9.023], [0.81, 9.588, 7.574], [6.829, 3.455, 2.409], [2.35, 4.242, 2.969], [8.546, 6.954, 3.632], [3.188, 3.404, 6.735], [2.241, 7.874, 6.514], [8.41, 6.026, 8.547], [3.106, 6.983, 3.541], [3.38, 7.992, 1.571], [1.112, 1.409, 1.308], [7.495, 4.004, 9.301], [8.276, 1.205, 3.881], [0.806, 6.164, 7.415], [5.625, 5.244, 0.509], [2.562, 6.051, 7.532], [9.442, 9.321, 0.451], [9.17, 5.439, 3.87], [4.516, 1.038, 6.141], [2.153, 8.728, 2.778], [5.443, 1.008, 3.935], [4.487, 0.87, 1.164], [7.181, 6.828, 9.427], [3.497, 2.455, 2.96], [3.128, 0.333, 1.956], [2.778, 5.63, 2.558], [9.396, 8.072, 8.46], [4.346, 6.341, 6.321], [4.751, 3.79, 0.128], [6.625, 1.321, 6.731], [5.019, 2.861, 7.098], [7.619, 5.397, 2.188], [1.095, 6.998, 3.16], [7.902, 0.188, 1.565], [7.583, 2.004, 1.718], [4.475, 7.439, 7.587], [5.762, 9.316, 2.844], [5.249, 3.908, 3.622], [2.432, 4.039, 1.023]], "Si": [[1.32, 6.903, 4.601], [1.865, 1.222, 3.935], [1.118, 2.576, 6.263], [8.721, 4.299, 6.574], [8.873, 2.585, 3.648], [8.93, 1.131, 6.431], [6.434, 6.109, 7.287], [0.723, 9.299, 5.099], [8.457, 9.053, 3.798], [1.816, 3.812, 8.168], [8.501, 8.221, 6.316], [7.56, 0.118, 8.69]]}}, "structure_relaxed_by_dft": {"cubic_cell_side_angstrom": 9.593, "positions_angstrom": {"C": [[0.801, 5.767, 0.369], [1.654, 5.259, 5.453], [4.992, 7.124, 6.698], [1.662, 0.445, 8.106], [1.353, 1.687, 8.819], [4.102, 7.325, 1.173], [0.129, 3.274, 0.567], [2.802, 9.564, 2.924], [8.556, 1.681, 8.257], [0.483, 5.655, 6.502], [8.46, 5.155, 1.619], [7.113, 0.001, 0.846], [3.778, 2.736, 1.929], [1.546, 8.12, 0.272], [1.857, 6.76, 0.208], [4.604, 6.555, 2.342], [5.096, 3.935, 6.915], [7.845, 2.897, 7.555], [7.736, 2.954, 2.178], [3.517, 9.167, 8.488], [2.549, 2.962, 1.061], [2.698, 1.962, 5.418], [4.821, 8.946, 8.967], [3.797, 5.508, 9.061], [5.281, 9.52, 3.799], [8.15, 7.898, 2.47], [3.029, 0.465, 7.437], [6.79, 7.516, 2.126], [1.044, 4.235, 4.599], [9.298, 6.203, 1.174], [4.88, 8.114, 5.613], [7.708, 6.845, 8.408], [8.642, 6.148, 4.418], [8.411, 8.171, 8.103], [5.85, 4.567, 8.081], [5.795, 0.131, 8.146], [5.062, 4.84, 9.331], [5.942, 4.101, 5.649], [9.358, 6.703, 5.632], [3.672, 4.383, 6.742], [6.905, 3.568, 8.529], [5.884, 8.763, 4.937], [3.255, 6.466, 0.232], [0.778, 4.459, 9.493], [3.863, 9.142, 3.831], [0.4, 8.602, 1.03], [7.283, 2.091, 6.336], [5.109, 8.198, 0.492], [6.238, 5.708, 3.855], [3.139, 5.011, 5.505], [5.903, 6.566, 2.754], [9.486, 3.479, 5.105], [4.825, 1.831, 1.401], [1.562, 3.797, 3.462], [6.35, 8.354, 1.124], [3.611, 8.465, 4.987], [3.483, 1.115, 6.352], [7.316, 5.698, 4.652], [2.266, 9.004, 9.058], [3.52, 6.005, 3.189], [9.127, 7.533, 1.534], [3.053, 5.183, 7.863], [0.98, 2.571, 2.952], [2.575, 2.482, 9.209], [3.894, 5.219, 4.416], [8.603, 3.827, 1.378], [7.265, 8.764, 5.154], [2.247, 8.183, 5.467], [6.471, 2.744, 5.26], [0.085, 2.118, 9.098], [7.118, 5.046, 5.922], [5.269, 4.693, 4.373], [1.213, 2.457, 1.527]], "H": [[3.297, 2.802, 5.06], [5.658, 9.405, 7.112], [5.6, 2.129, 5.041], [5.607, 1.744, 2.141], [4.239, 3.715, 2.098], [5.447, 1.172, 8.162], [5.267, 2.231, 0.495], [6.411, 0.818, 0.872], [6.969, 2.858, 4.299], [3.497, 2.005, 8.904], [0.718, 9.208, 1.896], [6.361, 2.763, 9.031], [0.824, 0.011, 7.553], [6.79, 3.437, 2.419], [2.504, 4.103, 3.096], [8.62, 6.884, 3.617], [3.189, 3.406, 6.767], [2.214, 7.916, 6.532], [8.466, 6.055, 8.484], [3.065, 6.938, 3.543], [3.359, 8.014, 1.571], [1.112, 1.412, 1.265], [7.509, 4.033, 9.306], [8.359, 1.174, 3.949], [0.798, 6.12, 7.43], [5.669, 5.386, 0.468], [2.617, 6.1, 7.496], [9.424, 9.343, 0.47], [9.196, 5.35, 3.921], [4.525, 0.993, 6.096], [2.117, 8.731, 2.773], [5.363, 1.006, 3.951], [4.468, 0.838, 1.154], [7.238, 6.854, 9.393], [3.523, 2.394, 2.937], [3.104, 0.316, 1.943], [2.753, 5.58, 2.537], [9.438, 8.122, 8.464], [4.337, 6.33, 6.369], [4.819, 3.895, 0.224], [6.647, 1.322, 6.75], [5.03, 2.861, 7.134], [7.63, 5.393, 2.254], [1.079, 7.047, 3.203], [7.887, 0.189, 1.571], [7.551, 1.999, 1.7], [4.513, 7.465, 7.614], [5.784, 9.328, 2.857], [5.232, 3.867, 3.639], [2.45, 4.05, 1.05]], "Si": [[1.305, 6.874, 4.642], [1.882, 1.251, 3.91], [1.124, 2.581, 6.277], [8.705, 4.292, 6.538], [8.87, 2.566, 3.619], [8.932, 1.158, 6.44], [6.457, 6.139, 7.261], [0.737, 9.347, 5.089], [8.436, 8.997, 3.821], [1.823, 3.858, 8.18], [8.507, 8.192, 6.282], [7.56, 0.127, 8.694]]}}, "run_times": ["melt and quenches on learned NEPs in LAMMPS, and an anneal on PET-MAD-S 1.6, 6 runs (135 to 136 atoms): 7,006 to 9,777 s each on 4 vCPUs (AMD EPYC, Intel Xeon).", "r²SCAN+rVV10 relaxation in VASP, 6 runs (135 to 136 atoms): 385 to 1,160 s each on 16 vCPUs (AMD EPYC, Intel Xeon).", "r²SCAN response to a field in VASP, with no result, 2 runs: 42 to 51 s each on 16 vCPUs (AMD EPYC).", "r²SCAN+rVV10 elastic constants in VASP, 6 runs (135 to 136 atoms): 593 to 1,182 s each on 16 vCPUs (AMD EPYC).", "HSE06 levels in VASP, 4 runs (135 to 136 atoms): 80 to 510 s each on 16 vCPUs (AMD EPYC).", "r²SCAN optical spectrum in VASP, 4 runs (135 to 136 atoms): 229 to 574 s each on 16 vCPUs (AMD EPYC, Intel Xeon).", "r²SCAN response to a field in VASP, 2 runs (135 atoms): 1,158 to 1,357 s each on 16 vCPUs (AMD EPYC).", "r²SCAN+rVV10 force constants in VASP (135 atoms): 762 s on 16 vCPUs (AMD EPYC).", "r²SCAN+rVV10 force constants in VASP, with no result: 362 s on 16 vCPUs (AMD EPYC)."]}